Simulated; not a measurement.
{"material": "amorphous P₂Si₂O₉ on Ge₇Sn", "family": "amorphous insulators on silicon, germanium and other cubic channels", "design": {"channel": "Ge7Sn", "host": "Si", "guest": "P", "share": 0.5, "nitrogen": 0}, "what": "one cell of amorphous P₂Si₂O₉", "formula": "O81P18Si18", "method": "Quenched from the melt with the learned potential PET-MAD, which also gave the vibrations, and relaxed with its cell in r²SCAN (our DFT code). The gap with vibrations is from one snapshot, so its difference from the gap at rest is noisy. A gap is at Γ. It passes over one filled level for every 20 anions, and up to as many empty ones that are spread over fewer than ten atoms. The optical permittivity is from r²SCAN in VASP.", "check_against_measurements": {"summary": "This method failed its check, against internal photoemission from one group on 12 channels and photoemission from seven groups on silicon. Between channels, a change in the insulator's conduction edge over the channel's valence edge was 0.68 eV off (root mean square), where 0.5 was allowed and predicting no change gives 0.70. A change of insulator was 0.69 eV off for electrons, against 0.64, and 0.87 for holes, against 0.92. Without silica, both were about twice as far off as predicting no change. Against internal photoemission, the conduction edges of insulators other than silica lay 0.5 eV too low on silicon, on average, and 0.5 eV too high on germanium. Barriers for holes were 0.7 eV too high on average, and Al₂O₃'s and HfO₂'s on silicon 0.9 to 2.3 eV too high. Nine of the alloy channels weren't compared, SiGe among them. The channel's gap, which the barrier for electrons subtracts, is unchecked, as are the density, the permittivity and the bonds.", "properties": {}}, "caveats": ["By our own rule, a cell is partly crystallised if its cations' strongest Bragg peak is over half a perfect crystal's. Glassy ones have 0.15 to 0.4 of it, and some lie between.", "The hybrid's gaps of these glasses can miss those of real films by about 2 eV either way. Silica's is 9.9 eV against a measured 8.9 (Afanas'ev and Stesmans, 2000)."], "quench_ps": 13.8, "partly_crystallised": false, "density_g_cm3": 2.078, "optical_permittivity_zz": 2.052, "gap_ev": {"r2scan": 5.292, "hse06": 6.374, "dielectric_dependent_pbe0": 9.614, "dielectric_dependent_pbe0_with_vibrations": 9.051}, "cations": {"P": {"anions_around": 4.0, "median_bond_angstrom": 1.557}, "Si": {"anions_around": 4.111, "median_bond_angstrom": 1.626}}, "largest_force_left_ev_angstrom": 0.051, "structure_from_learned_potential": {"lattice_angstrom": [[12.324, 0.0, 0.0], [0.0, 12.324, 0.0], [0.0, 0.0, 12.324]], "sites_fractional": [["O", 0.4092, 0.3438, 0.8771], ["O", 0.0297, 0.3739, 0.9824], ["O", 0.2831, 0.672, 0.405], ["O", 0.0833, 0.7871, 0.3335], ["P", 0.1161, 0.9097, 0.3024], ["O", 0.5214, 0.2717, 0.6484], ["O", 0.1576, 0.8949, 0.1846], ["P", 0.2046, 0.5592, 0.1544], ["Si", 0.902, 0.3505, 0.9871], ["P", 0.4651, 0.6768, 0.5885], ["O", 0.2203, 0.8724, 0.9755], ["P", 0.0009, 0.7122, 0.3956], ["Si", 0.3352, 0.46, 0.5756], ["O", 0.2658, 0.6774, 0.1683], ["P", 0.7787, 0.8092, 0.4742], ["O", 0.2468, 0.8615, 0.5699], ["P", 0.1124, 0.1339, 0.5832], ["Si", 0.8007, 0.2127, 0.8163], ["Si", 0.1171, 0.2866, 0.9406], ["P", 0.8824, 0.7163, 0.2006], ["O", 0.1504, 0.0316, 0.5137], ["O", 0.1746, 0.5349, 0.2804], ["O", 0.7773, 0.137, 0.9292], ["O", 0.8185, 0.808, 0.2356], ["Si", 0.3139, 0.0679, 0.8091], ["Si", 0.3187, 0.8497, 0.6834], ["O", 0.6636, 0.42, 0.1998], ["O", 0.7936, 0.1791, 0.5164], ["O", 0.724, 0.5946, 0.9637], ["O", 0.2668, 0.0498, 0.0896], ["O", 0.3798, 0.5861, 0.6017], ["P", 0.806, 0.9179, 0.68], ["O", 0.2353, 0.4819, 0.492], ["O", 0.0349, 0.9913, 0.3228], ["O", 0.7181, 0.9826, 0.7271], ["O", 0.9694, 0.8007, 0.9544], ["Si", 0.4507, 0.2829, 0.9838], ["Si", 0.672, 0.1624, 0.468], ["O", 0.8838, 0.9922, 0.609], ["O", 0.533, 0.1849, 0.9463], ["O", 0.7752, 0.8192, 0.6062], ["O", 0.8802, 0.1702, 0.7205], ["O", 0.3351, 0.9732, 0.7206], ["O", 0.9324, 0.7716, 0.4759], ["O", 0.3085, 0.4005, 0.6877], ["P", 0.3831, 0.7309, 0.1515], ["O", 0.5771, 0.2299, 0.2003], ["O", 0.4562, 0.6772, 0.0781], ["O", 0.8845, 0.2386, 0.0636], ["O", 0.7368, 0.546, 0.7121], ["O", 0.3574, 0.2239, 0.0536], ["O", 0.1614, 0.216, 0.0427], ["O", 0.3979, 0.0419, 0.9084], ["Si", 0.9756, 0.8757, 0.8513], ["O", 0.5769, 0.6431, 0.6246], ["O", 0.186, 0.2259, 0.5837], ["O", 0.8409, 0.446, 0.05], ["O", 0.5171, 0.3649, 0.0621], ["O", 0.8794, 0.8581, 0.7638], ["O", 0.5427, 0.0143, 0.1949], ["O", 0.5308, 0.489, 0.7531], ["P", 0.5456, 0.348, 0.5517], ["P", 0.2582, 0.1754, 0.1159], ["O", 0.9966, 0.1573, 0.5386], ["P", 0.5227, 0.0673, 0.8976], ["O", 0.1967, 0.0559, 0.8652], ["O", 0.0875, 0.0765, 0.694], ["O", 0.7731, 0.9179, 0.4283], ["O", 0.4705, 0.71, 0.4659], ["O", 0.272, 0.474, 0.1085], ["O", 0.4254, 0.7399, 0.277], ["O", 0.0463, 0.2038, 0.8665], ["O", 0.2786, 0.776, 0.784], ["O", 0.3226, 0.1904, 0.7624], ["Si", 0.0276, 0.6871, 0.0143], ["Si", 0.1942, 0.572, 0.4041], ["Si", 0.2512, 0.9207, 0.0924], ["Si", 0.5933, 0.1614, 0.6866], ["O", 0.6118, 0.1038, 0.5705], ["O", 0.2481, 0.2001, 0.2302], ["P", 0.7722, 0.183, 0.047], ["Si", 0.6234, 0.1031, 0.2241], ["O", 0.1361, 0.6876, 0.9328], ["P", 0.2562, 0.9635, 0.4893], ["O", 0.0784, 0.6263, 0.4483], ["P", 0.6235, 0.5262, 0.6889], ["O", 0.7408, 0.1068, 0.1372], ["O", 0.9829, 0.0063, 0.874], ["O", 0.4331, 0.3909, 0.5157], ["P", 0.405, 0.6545, 0.3676], ["O", 0.7307, 0.706, 0.4431], ["O", 0.098, 0.589, 0.1002], ["P", 0.821, 0.5697, 0.0244], ["O", 0.2264, 0.9159, 0.3729], ["O", 0.3572, 0.8535, 0.1331], ["O", 0.5239, 0.0884, 0.7691], ["O", 0.4294, 0.7808, 0.6468], ["O", 0.9333, 0.6014, 0.9742], ["O", 0.6928, 0.2814, 0.0443], ["O", 0.5978, 0.988, 0.9391], ["Si", 0.3123, 0.3195, 0.7921], ["O", 0.8478, 0.3229, 0.8699], ["O", 0.0936, 0.8512, 0.7961], ["O", 0.3602, 0.0179, 0.4936], ["Si", 0.1834, 0.7945, 0.8746], ["O", 0.204, 0.3421, 0.8622], ["Si", 0.8815, 0.1241, 0.5958], ["P", 0.6132, 0.3333, 0.1392], ["O", 0.6029, 0.2825, 0.4626], ["O", 0.6869, 0.2234, 0.7539], ["O", 0.6208, 0.4441, 0.5762], ["O", 0.6713, 0.1171, 0.3482], ["O", 0.8235, 0.6175, 0.1461], ["O", 0.4305, 0.5411, 0.3479], ["O", 0.9848, 0.7412, 0.1336], ["O", 0.9369, 0.6514, 0.3065], ["Si", 0.0752, 0.0842, 0.8256]]}, "structure_after_r2scan": {"lattice_angstrom": [[13.341, 0.751, 0.253], [0.751, 12.015, 0.39], [0.253, 0.39, 11.818]], "sites_fractional": [["O", 0.3568, 0.3535, 0.9111], ["O", 0.9951, 0.3633, 0.9883], ["O", 0.285, 0.6633, 0.3683], ["O", 0.0673, 0.8139, 0.3504], ["P", 0.0928, 0.9352, 0.3005], ["O", 0.5356, 0.2394, 0.6711], ["O", 0.1248, 0.9105, 0.1758], ["P", 0.2278, 0.5214, 0.1473], ["Si", 0.8747, 0.3677, 0.9913], ["P", 0.4495, 0.6783, 0.563], ["O", 0.2008, 0.8639, 0.9691], ["P", 0.0098, 0.72, 0.4081], ["Si", 0.3383, 0.469, 0.5865], ["O", 0.2684, 0.6441, 0.141], ["P", 0.8088, 0.816, 0.4912], ["O", 0.2387, 0.8919, 0.5612], ["P", 0.0964, 0.1588, 0.5777], ["Si", 0.7986, 0.2276, 0.8223], ["Si", 0.0947, 0.2918, 0.9402], ["P", 0.9349, 0.7326, 0.1855], ["O", 0.1483, 0.0753, 0.4897], ["O", 0.1824, 0.5197, 0.2754], ["O", 0.8034, 0.1392, 0.9392], ["O", 0.8974, 0.8501, 0.1852], ["Si", 0.3156, 0.0747, 0.7969], ["Si", 0.3213, 0.8722, 0.6625], ["O", 0.6262, 0.3685, 0.2143], ["O", 0.7928, 0.2138, 0.5149], ["O", 0.7968, 0.6863, 0.9378], ["O", 0.2464, 0.0407, 0.0716], ["O", 0.3659, 0.6013, 0.5901], ["P", 0.8225, 0.9443, 0.6922], ["O", 0.2515, 0.4812, 0.493], ["O", 0.0171, 0.0272, 0.3225], ["O", 0.7377, 0.0128, 0.7525], ["O", 0.9983, 0.7842, 0.956], ["Si", 0.4148, 0.2735, 0.0067], ["Si", 0.6879, 0.1734, 0.4736], ["O", 0.8836, 0.0197, 0.6099], ["O", 0.4916, 0.1827, 0.9389], ["O", 0.7903, 0.8499, 0.6253], ["O", 0.8795, 0.197, 0.7206], ["O", 0.3461, 0.994, 0.6925], ["O", 0.9441, 0.7517, 0.5094], ["O", 0.2926, 0.4262, 0.7047], ["P", 0.3626, 0.7123, 0.1159], ["O", 0.5709, 0.1709, 0.1963], ["O", 0.416, 0.6958, 0.0087], ["O", 0.8444, 0.2657, 0.0842], ["O", 0.6752, 0.536, 0.7519], ["O", 0.34, 0.1999, 0.0843], ["O", 0.1567, 0.2299, 0.0462], ["O", 0.3946, 0.0292, 0.8953], ["Si", 0.9954, 0.8758, 0.8543], ["O", 0.5518, 0.6277, 0.6015], ["O", 0.1508, 0.2525, 0.598], ["O", 0.8288, 0.4886, 0.0338], ["O", 0.4892, 0.3343, 0.0809], ["O", 0.8953, 0.883, 0.7794], ["O", 0.6268, 0.9495, 0.2629], ["O", 0.4842, 0.4933, 0.7545], ["P", 0.5433, 0.3304, 0.5779], ["P", 0.2369, 0.1599, 0.123], ["O", 0.9882, 0.1869, 0.5299], ["P", 0.5065, 0.0555, 0.913], ["O", 0.2039, 0.0504, 0.8421], ["O", 0.0761, 0.0776, 0.6839], ["O", 0.8235, 0.9168, 0.4206], ["O", 0.4518, 0.7045, 0.4304], ["O", 0.3053, 0.4279, 0.1318], ["O", 0.4294, 0.6852, 0.2265], ["O", 0.0501, 0.2033, 0.8653], ["O", 0.2874, 0.7963, 0.7713], ["O", 0.3138, 0.2077, 0.7699], ["Si", 0.0676, 0.6575, 0.0035], ["Si", 0.2057, 0.5677, 0.3943], ["Si", 0.2215, 0.9136, 0.0863], ["Si", 0.6325, 0.1261, 0.7123], ["O", 0.6536, 0.0928, 0.5801], ["O", 0.2109, 0.1583, 0.2433], ["P", 0.7681, 0.1837, 0.0564], ["Si", 0.6586, 0.0658, 0.2473], ["O", 0.1654, 0.6709, 0.9135], ["P", 0.2415, 0.9878, 0.4609], ["O", 0.097, 0.6291, 0.4444], ["P", 0.5822, 0.5161, 0.7026], ["O", 0.7578, 0.0927, 0.147], ["O", 0.0091, 0.0029, 0.8853], ["O", 0.4357, 0.3827, 0.549], ["P", 0.4024, 0.6296, 0.3448], ["O", 0.7558, 0.7196, 0.4786], ["O", 0.1396, 0.5355, 0.0687], ["P", 0.8616, 0.6101, 0.0095], ["O", 0.1999, 0.9313, 0.3578], ["O", 0.3158, 0.8338, 0.142], ["O", 0.5509, 0.0593, 0.7875], ["O", 0.4205, 0.7929, 0.6114], ["O", 0.9759, 0.5843, 0.972], ["O", 0.6655, 0.2576, 0.0367], ["O", 0.5623, 0.9808, 0.9948], ["Si", 0.2843, 0.3357, 0.8098], ["O", 0.8264, 0.3413, 0.8735], ["O", 0.099, 0.8443, 0.7788], ["O", 0.3396, 0.0257, 0.4409], ["Si", 0.1914, 0.7908, 0.8588], ["O", 0.1693, 0.3585, 0.8593], ["Si", 0.8827, 0.157, 0.5918], ["P", 0.5863, 0.2896, 0.146], ["O", 0.5972, 0.282, 0.4713], ["O", 0.6901, 0.2201, 0.7725], ["O", 0.6087, 0.4227, 0.6048], ["O", 0.7008, 0.1281, 0.3527], ["O", 0.8677, 0.6476, 0.1387], ["O", 0.4339, 0.5106, 0.3616], ["O", 0.0439, 0.6987, 0.1375], ["O", 0.9494, 0.6748, 0.3157], ["Si", 0.0852, 0.0824, 0.8211]]}, "run_times": ["r²SCAN and HSE06 on the channel's crystal in our DFT code (8 atoms): 55 s on 16 vCPUs (Intel Xeon).", "melt, quench and vibrations of the glass with PET-MAD, 6 runs (117 atoms): 1,514 to 3,008 s each on 4 vCPUs (AMD EPYC, Intel Xeon).", "r²SCAN relaxation of the glass in our DFT code, 6 runs (117 atoms): 183 to 1,057 s each on 16 vCPUs (AMD EPYC).", "levels of the glass in our DFT code, once with HSE06 and twice with dielectric-dependent PBE0, 6 runs (117 atoms): 254 to 480 s each on 16 vCPUs (AMD EPYC).", "melt and quench of the insulator on the channel with PET-MAD, 10 runs (247 atoms): 591 to 1,438 s each on 16 vCPUs (AMD EPYC, Intel Xeon).", "r²SCAN relaxation of the stack in our DFT code, 10 runs (247 atoms): 266 to 717 s each on 16 vCPUs (AMD EPYC, Intel Xeon)."]}